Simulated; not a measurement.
{"title": "Further dissociation, on bare W(110): first Ti(NMe₂)₄ dissociates at its bond to NMe₂; and in this step the fragment gives NMe₂ to the face", "sort": "further dissociation", "process": "Steps of this sort occur in chemical vapour and atomic layer deposition. These molecules and this surface are one of many combinations that were calculated for comparison, and need not be a working process.", "equation": "Ti(NMe₂)₃* → Ti(NMe₂)₂* + NMe₂*", "notation": "A star marks what is bound to the surface. NMe₂ is dimethylamido.", "surface": "bare W(110), carrying the product of Ti(NMe₂)₄ → Ti(NMe₂)₃* + NMe₂*. Its Ti atom is bonded to four W of the face's own", "molecules": ["Ti(NMe₂)₄, tetrakis(dimethylamido)titanium (TDMAT)"], "series": [{"series": "on several surfaces: first Ti(NMe₂)₄ dissociates at its bond to NMe₂; and in this step the fragment gives NMe₂ to the face", "what_changes": "the surface", "here": "bare W(110)"}, {"series": "on bare W(110): first TiL₄ dissociates at its bond to L; and in this step the fragment gives L to the face", "what_changes": "the ligand L", "here": "NMe₂"}, {"series": "on bare W(110): Ti(NMe₂)₄ loses one NMe₂ after another, the first as it arrives from the gas", "what_changes": "the number of ligands already lost", "here": 1}], "method": {"slab": "The slab was cut from the bulk crystal, with 4 atomic layers. The lowest 2 are held at the bulk's places. The cell has r²SCAN+rVV10's own lattice constants. For this record DFT relaxed all but the 32 held atoms of the slab's 101 (TiW₆₄C₈H₂₄N₄), in a periodic cell of 10.95 by 10.95 Å at 109° (1.13 nm²) that is 25 Å high.", "dft": "Plane-wave PAW DFT in our DFT code, with a cutoff of 510 eV (around which the plane waves fade out), a 3×3 mesh of k-points centred on Γ, Gaussian smearing of 0.2 eV and a dipole correction. Structures were converged on r²SCAN+rVV10's own forces, to 0.03 eV/Å unless a doubt says otherwise, by our optimiser, in which a learned potential only chooses the next point. Each energy is then a single point with a search for lower electronic states, magnetic ones included. The values in rev-vdW-DF2 and RPBE are such single points on r²SCAN+rVV10's structures, and not those methods' own minima or saddles. RPBE has no dispersion term, so can put a state that dispersion binds, as it does a large adsorbed molecule, far too high.", "search": "Paths were searched with the potential PET-MAD (PET-MAD-S 1.6, learned from r²SCAN without spin), with D3(BJ) added. From 9 choices of reacting atoms it relaxed 195 poses with the bonds half made, tried to climb from 32 of them to saddles, and drove the bonds from 20 other starts, and found 22 paths, repeats included. The choices were of these sorts: towards a W atom bonded to one Ti and ten W; towards a W atom bonded to ten W; towards a W atom bonded to one N, one Ti and ten W. A second learned potential made 150 further searches for saddles. 9 of the lowest paths were then tried in DFT. The record gives one that runs downhill from the gas if there is one, and otherwise the lowest, preferring those without side reactions. Each saddle has a negative curvature in DFT, and was followed down on both sides. A lower path, or another reaction altogether, may exist.", "zero_point_terms": "They are harmonic, from the vibrations of 15 atoms at and around the reacting bonds, with all the others held. Each is for r²SCAN+rVV10's own states, and needn't suit a method whose value is between others.", "warnings": "The optimiser's points go through the program's interface for dynamics, which can warn of a trajectory's energy whenever the search jumps to an unrelated structure. A real change of electronic state at a given structure shows against its single point, and is then listed as a doubt."}, "known_errors": ["This sort of step hasn't been checked against measurements. Where 17 of our saddles' energies from the gas were set against experiments, mostly for small molecules on silicon and metals, r²SCAN+rVV10 was off by 0.38 eV on average (70% of their mean size), and too low in 16. On the same structures the error was 0.30 eV (55%) in rev-vdW-DF2, 0.28 eV (51%) in RPBE.", "In 97 random steps of this kind, searched with one potential, a second search with twice the tries found a path more than 0.1 eV lower, or one with no barrier, in 16, where barriers averaged 0.9 eV. Three slower ones hadn't ended, and neither search can find a mechanism that wasn't among its routes.", "On our structures, mostly of non-metals, VASP's single points repeated 133 of r²SCAN+rVV10's barriers to 0.008 eV on average (1% of their mean size), and 159 reaction energies to 0.012 eV (1%). A finer k-mesh moved such values by under 0.01 eV on average (under 1%), and by 0.17 eV at most.", "Energies are electronic ones, extrapolated to no smearing, with no zero-point, thermal or entropy terms and no spin–orbit coupling. They hold for this slab and coverage, and the slab's size wasn't varied for this case."], "reacting_bonds": {"site_and_mechanism": "towards a W atom bonded to one N, one Ti and ten W", "bonds_to_break": ["Ti65–N85"]}, "outcome": "One saddle was found on the path.", "values": [{"quantity": "barrier", "definition": "The energy of the saddle less that of the surface before the step.", "eV": {"r²SCAN+rVV10": 0.38, "rev-vdW-DF2": 0.34, "RPBE": 0.28}, "agreement": "The slab's 2 methods with dispersion span 0.04 eV, or 11% of r²SCAN+rVV10's value.", "zero_point_term_to_add_eV": {"r²SCAN+rVV10": -0.03}}, {"quantity": "reverse barrier", "definition": "The energy of the saddle less that of the path's end.", "eV": {"r²SCAN+rVV10": 0.49, "rev-vdW-DF2": 0.46, "RPBE": 0.39}, "agreement": "The slab's 2 methods with dispersion span 0.03 eV, or 6% of r²SCAN+rVV10's value.", "zero_point_term_to_add_eV": {"r²SCAN+rVV10": -0.01}}, {"quantity": "reaction energy", "definition": "The energy of the path's end less that of the surface before the step. It's negative where the step releases energy. The product is the minimum in which this path ends, and may not be the lowest.", "eV": {"r²SCAN+rVV10": -0.11, "rev-vdW-DF2": -0.12, "RPBE": -0.11}, "agreement": "The slab's 2 methods with dispersion agree on the sign, and span 0.01 eV, or 9% of r²SCAN+rVV10's value. RPBE, without dispersion, has the same sign as r²SCAN+rVV10.", "zero_point_term_to_add_eV": {"r²SCAN+rVV10": -0.02}}], "rate_constants": {"about": "log₁₀ of rates in s⁻¹ over one saddle at one site, by harmonic transition-state theory. Each takes its method's energies, and r²SCAN+rVV10's quantum vibrations of the atoms that the zero-point terms cover, with those under 50 cm⁻¹ raised to that. The spread is that of the methods with dispersion. It isn't the whole error, since tunnelling, other paths, anharmonic motion and the other atoms' entropy are left out. None is given where a barrier is too low for the theory, or from a molecule that the method binds by under 3kT. They haven't been checked against measurements, and aren't rates of growth or etching.", "tables": [{"of": "From the surface before the step over the saddle.", "rates": [{"celsius": 100, "log10_per_second": {"r²SCAN+rVV10": 7.9, "rev-vdW-DF2": 8.4, "RPBE": 9.3}, "spread_in_decades": 0.5}, {"celsius": 200, "log10_per_second": {"r²SCAN+rVV10": 9.0, "rev-vdW-DF2": 9.4, "RPBE": 10.1}, "spread_in_decades": 0.4}, {"celsius": 300, "log10_per_second": {"r²SCAN+rVV10": 9.6, "rev-vdW-DF2": 10.0, "RPBE": 10.6}, "spread_in_decades": 0.4}, {"celsius": 400, "log10_per_second": {"r²SCAN+rVV10": 10.1, "rev-vdW-DF2": 10.4, "RPBE": 10.9}, "spread_in_decades": 0.3}]}, {"of": "Backwards from the path's end over the saddle.", "rates": [{"celsius": 100, "log10_per_second": {"r²SCAN+rVV10": 6.2, "rev-vdW-DF2": 6.7, "RPBE": 7.6}, "spread_in_decades": 0.5}, {"celsius": 200, "log10_per_second": {"r²SCAN+rVV10": 7.6, "rev-vdW-DF2": 8.0, "RPBE": 8.8}, "spread_in_decades": 0.4}, {"celsius": 300, "log10_per_second": {"r²SCAN+rVV10": 8.6, "rev-vdW-DF2": 8.9, "RPBE": 9.5}, "spread_in_decades": 0.3}, {"celsius": 400, "log10_per_second": {"r²SCAN+rVV10": 9.2, "rev-vdW-DF2": 9.5, "RPBE": 10.0}, "spread_in_decades": 0.3}]}]}, "notes": ["A separate search over sites and conformers found no product of this equation alone that lies more than 0.05 eV below this path's."], "states": {"about": "All of these are r²SCAN+rVV10's, unless a key names another method. An atom's number is its place in the cell, and a bonded neighbour is any atom within about 1.3 times the sum of the covalent radii, which at a saddle can be a mere contact. Energies count from the surface before the step, with any arriving gas far away. An imaginary wavenumber is from DFT's curvature along a direction that the optimiser's model gave, so its size is a lower limit. A d band's centre is taken from 10 eV below the Fermi level to 5 eV above. The dipole is the whole cell's, and is positive where its positive end is on top.", "in_order": [{"state": "the surface before the step", "is": "a minimum", "energy_eV": 0.0, "lengths_Å": {"Ti65–N85": 2.14}, "bonded_neighbours_Å": {"Ti65": "N67 1.92, N94 2.13, N85 2.14, W58 2.55, W57 3.08, W54 3.11, W53 3.25", "N85": "C86 1.47, C84 1.47, Ti65 2.14, W57 2.18"}, "bader_charges_e": {"Ti65": 1.66, "N85": -1.22}, "work_function_eV": 3.26, "d_band_centres_from_the_fermi_level_eV": {"Ti65": 1.06}, "dipole_e_Å": 1.13}, {"state": "the path's start", "is": "a minimum", "energy_eV": 0.0, "lengths_Å": {"Ti65–N85": 2.17}}, {"state": "the saddle", "is": "a saddle", "energy_eV": 0.38, "lengths_Å": {"Ti65–N85": 2.93}, "imaginary_wavenumber_per_cm": 126, "bonded_neighbours_Å": {"Ti65": "N67 1.95, N94 2.10, W58 2.62, W53 2.82, W54 2.93, W57 3.03", "N85": "C84 1.46, C86 1.46, W57 2.06"}, "bader_charges_e": {"Ti65": 1.52, "N85": -1.18}, "work_function_eV": 3.32, "dipole_e_Å": 1.09}, {"state": "the path's end", "is": "a minimum", "energy_eV": -0.11, "lengths_Å": {"Ti65–N85": 3.69}, "bonded_neighbours_Å": {"Ti65": "N67 1.94, N94 2.08, W58 2.63, W53 2.76, W54 2.88, W57 3.10", "N85": "C86 1.47, C84 1.47, W60 2.18, W57 2.23"}, "bader_charges_e": {"Ti65": 1.5, "N85": -1.2}, "work_function_eV": 3.31, "dipole_e_Å": 1.1, "other_bonds_since_the_reactants": "W60–N85 formed"}]}, "structures": {"about": "Positions in Å of the reacting groups and the atoms that hold them, with the vacuum along +z. The slab is periodic in its plane, so two bonded atoms may be printed a cell apart. The minima and saddles are r²SCAN+rVV10's.", "the path's start": "W53 6.36 5.13 12.60; W54 5.51 7.72 12.86; W57 9.08 5.15 12.85; W58 8.25 7.78 12.61; W60 10.05 2.57 12.63; Ti65 7.62 6.87 14.91; N67 8.44 7.77 16.39; C84 10.18 5.40 15.73; N85 8.92 5.14 15.01; C86 8.27 4.01 15.72; N94 5.64 7.71 15.03", "the saddle": "W53 6.38 5.13 12.62; W54 5.50 7.75 12.84; W57 9.09 5.13 12.83; W58 8.25 7.75 12.63; W60 10.08 2.59 12.66; Ti65 7.35 6.63 14.81; N67 8.07 6.90 16.59; C84 10.55 4.86 15.55; N85 9.37 4.50 14.77; C86 8.57 3.59 15.60; N94 5.63 7.81 14.99", "the path's end": "W53 6.37 5.15 12.64; W54 5.48 7.77 12.83; W57 9.07 5.14 12.79; W58 8.23 7.74 12.64; W60 10.09 2.62 12.72; Ti65 7.24 6.63 14.80; N67 8.02 6.57 16.58; C84 10.64 4.23 15.41; N85 9.58 3.79 14.49; C86 8.55 3.21 15.36; N94 5.58 7.86 14.99"}, "run_times": ["search for the lowest product with the learned potential PET-MAD and D3(BJ), 2 runs (101 atoms): 463 to 639 s each on 16 vCPUs (AMD EPYC).", "first guesses at the step's saddles with the learned potential PET-MAD and D3(BJ), 2 runs (101 atoms): 513 to 551 s each on 16 vCPUs (AMD EPYC).", "relaxations with a learned potential, and not DFT, 2 runs (101 atoms): 36 to 108 s each on one shared H100.", "checks of the proposed structures with the learned potential PET-MAD and D3(BJ), 3 runs (101 atoms): 27 to 122 s each on 8 vCPUs (AMD EPYC, Intel Xeon).", "r²SCAN+rVV10 relaxation in our DFT code, with the learned potential PET-MAD choosing the steps, 9 runs (64 to 101 atoms): 88 to 528 s each on 16 vCPUs (AMD EPYC, Intel Xeon).", "r²SCAN+rVV10 single point in our DFT code, with a search for lower electronic states, 12 runs (64 to 101 atoms): 454 to 1,547 s each on 16 vCPUs (AMD EPYC, Intel Xeon, Intel Xeon 6975P-C).", "r²SCAN+rVV10 relaxation of a molecule in our DFT code, with the learned potential PET-MAD choosing the steps (37 atoms): 38 s on 16 vCPUs (AMD EPYC).", "r²SCAN+rVV10 single point of a molecule in our DFT code, with a search for lower electronic states (37 atoms): 40 s on 16 vCPUs (AMD EPYC).", "search for the step's paths with the learned potential PET-MAD and D3(BJ) (101 atoms): 3,659 s on 16 vCPUs (AMD EPYC).", "searches for saddles and their ends with a learned potential, and not DFT, 3 runs (101 atoms): 22 to 235 s each on one shared H100.", "turning groups about their bonds, with no energies: 3 s on 4 vCPUs (AMD EPYC).", "r²SCAN+rVV10 search for saddles and their ends in our DFT code, with the learned potential PET-MAD choosing the steps (101 atoms): 5,591 s on 16 vCPUs (AMD EPYC).", "rev-vdW-DF2 single point in our DFT code, with a search for lower electronic states (101 atoms): 888 s on 16 vCPUs (Intel Xeon).", "RPBE single point in our DFT code, with a search for lower electronic states (101 atoms): 527 s on 16 vCPUs (AMD EPYC 9755).", "rev-vdW-DF2 single points on 2 structures in our DFT code, with a search for lower electronic states (101 atoms): 618 s on 16 vCPUs (AMD EPYC).", "RPBE single points on 2 structures in our DFT code, with a search for lower electronic states (101 atoms): 951 s on 16 vCPUs (Intel Xeon 6975P-C).", "r²SCAN+rVV10 force constants by finite differences in our DFT code, 3 runs (101 atoms): 3,142 to 6,987 s each on 16 vCPUs (AMD EPYC, Intel Xeon Platinum 8375C)."]}